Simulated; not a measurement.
{"formula": "Ti6MoRu", "space_group": "I4/mmm", "property": "magnetic ground state among collinear orders", "method": {"name": "r²SCAN", "program": "dft", "known_error": "On metals with no moment on V to Ni or in an f shell in our tests, it told rightly whether a magnet has a net moment or is an antiferromagnet in 4 of 7, gave moments to 7 of 18 that have no magnetic order, and made weak magnets' moments several times too large. Its competing phases and elements may have used any of our builds. Put on one zero, their energies agreed within 0.13 meV per atom in nine of ten, but about one magnetic run in fifty ended in another state."}, "notes": ["The moments are spins alone, and a site's is that within a sphere whose radius is about 0.4 of its atom's shortest bond.", "A label such as Ti1 counts that element's sites, in the structure's order.", "r²SCAN can give a metal moments that are too large, or that the real one lacks, and can choose the wrong order."], "caution": "Some of these results are doubtful; see the notes after them.", "values": {"magnetic_order": "antiferromagnetic", "kind_of_order_is_decided_in_this_method": true, "net_moment_μB_per_formula_unit": 0.0, "site_moments_μB": {"Ti1": [0.83, -0.83], "Ti2": [0.04, -0.04]}, "list_of_orders": [{"order": "the ground state's order (spins opposed in all of the Ti1–Ti1 pairs at 3.13 Å and all at 6.55 Å)", "energy_meV_per_magnetic_atom": -35}, {"order": "spins opposed in all of the Ti1–Ti1 pairs at 3.13 Å and none at 6.55 Å", "energy_meV_per_magnetic_atom": -32}, {"order": "spins opposed in half of the Ti1–Ti1 pairs at 3.13 Å and all at 6.55 Å (0.4 μB on Ti)", "energy_meV_per_magnetic_atom": -2.0}, {"order": "no moments", "energy_meV_per_magnetic_atom": 0}]}, "structure": {"cell": {"a": 4.432, "c": 13.267}, "sites": [["Ti", "4e", 0, 0, 0.2486], ["Ti", "8g", 0, 0.5, 0.1114], ["Mo", "2a", 0, 0, 0], ["Ru", "2b", 0, 0, 0.5]], "relaxed_in": "r²SCAN", "starting_structure": "a calculated one from the Alexandria database"}, "ground_state": {"method": "r²SCAN", "program": "dft", "energy_above_hull_meV_per_atom": 50}, "notes_on_the_results": {"notes": ["By their coarse meshes of k-points, the list's energies can be several meV off.", "Spins are opposed in all of the Ti1–Ti1 pairs at 3.13 Å and in none at 4.43 Å. The spins form alternating (101) layers, 2.1 Å apart.", "This is the lowest state found from 14 collinear starts. The list's distances and energies, per magnetic atom, are from rougher runs with fewer k-points, on the structure relaxed from parallel spins. With the two compared states relaxed and with the full k-points, this state lies 39 meV per magnetic atom below the state without moments. The atoms that count as magnetic here are 1/3 of the Ti."]}}